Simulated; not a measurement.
{"fragment": "CH3CH(CH3)NCCH3", "formula": "C5H10N", "face": "NiSi(111)", "about": "Part of a network of reactions for the thermal atomic layer deposition of NiSi on itself. The slab was cut from the crystal at rev-vdW-DF2's lattice (a = 5.156, b = 3.364, c = 5.600 Å), and is 8.2 Å thick, with its lowest 57% of atoms held and Ni and Si outermost. In rev-vdW-DF2 it had the lowest surface energy, by only 1 to 3%, of 39 endings of 9 low-index faces that aren't polar, each in its smallest cell, at chemical potentials midway between those of the film's equilibria with its two neighbouring solids. In rev-vdW-DF2's tests of this slab with Cl, CO and an adatom, a finer k-mesh than the energies' moved an energy of adsorption by up to 0.01 eV (0.8%), a wider cell (where the site was the same) by 0.009 eV (0.7%), and more held layers by 0.03 eV (2.3%), where the percentages are of those energies' mean size.", "method": "Plane-wave PAW DFT. rev-vdW-DF2 made the structures and vibrations, from starts that learned potentials proposed, and r²SCAN+rVV10, optB88-vdW and RPBE are single points on those structures. optB88-vdW is close kin to rev-vdW-DF2, so their agreement shows little, and RPBE has no dispersion, so it binds large fragments too weakly. A star marks what is adsorbed. Each fragment is alone in its cell on a clean face, where a film that grows is crowded and rough. Energies are electronic, with no zero-point energy unless they say so. The slab is Ni42Si48, with its lowest 51 atoms held, in a cell of 1.16 nm² by 25 Å, with a dipole correction. Its k-mesh is 2×2 shifted for structures and 3×3 shifted for energies, which are extrapolated from a Gaussian smearing of 0.2 eV. Each energy had a search for lower electronic states. rev-vdW-DF2's also tested for a magnet, and the other methods have spin only where it found one. Free molecules and solids were relaxed in rev-vdW-DF2 too, in cells and meshes of their own, and each method has one cutoff for them and the slab. Atoms count as bonded within 1.22 times the sum of their covalent radii plus 0.1 Å, and hollows of different stacking aren't told apart. Wavenumbers are with the slab held still, so by the reduced mass the stretch of a bond to one of its atoms is too low, by up to about half where that atom is much the lighter.", "search": "The learned potential PET-MAD relaxed 112 starts, which were made by docking it at random sites. It then tried 96 changes to the lowest. Another learned potential relaxed 144 more starts. DFT relaxed 5 of the proposed structures.", "known_errors": ["Against 9 binding energies of H, O and small molecules on Ru, Rh and Ir, derived from measurements, the mean absolute error was 0.33 eV (29% of the mean size) in rev-vdW-DF2, 0.49 (43%) in r²SCAN+rVV10, 0.33 (29%) in optB88-vdW and 0.29 (25%) in RPBE. In rev-vdW-DF2, all of them were too strong. RPBE's error is mostly that of NH₃ and two alkanes, which it binds too weakly or not at all. In rev-vdW-DF2, 7 differences between them of over 0.2 eV (0.61 on average) were 25% off, and 100% had the right sign. So rev-vdW-DF2 missed our pass mark (0.2 eV and 25%, with differences under 50% off and 85% right in sign). Trends between faces are barely tested. No measured case had a halogen, a precursor or a large ligand, or was on Mo or a compound.", "A random 75 early fragments were searched again, about three times as hard and from another seed. In rev-vdW-DF2 that found a state over 0.1 eV lower (3% of a mean formation energy) in 6 of them, by at most 0.8 eV. The larger ones among them had had about 50 to 65 starts on PET-MAD, where later ones have 112."], "formation_energy_eV": {"reaction": "5 CH4(g) + NH3(g) → CH3CH(CH3)NCCH3* + 6.5 H2(g)", "rev-vdW-DF2": 2.85, "r²SCAN+rVV10": 3.25, "optB88-vdW": 2.74, "RPBE": 4.75, "range": "2.01 eV, 59% of their mean size (0.51 eV without RPBE)", "signs": "agree"}, "in_rev-vdW-DF2": {"bonded": "C to 1 Si; N to 1 Si", "bonds_to_the_slab_Å": {"C5–Si(s)": [1.91], "N6–Si(s)": [1.86]}, "own_bonds_Å": {"C1–C5": 1.5, "C5–N6": 1.33, "N6–C7": 1.49, "C7–C9": 1.53, "C7–C13": 1.52}, "bader_charge_e": -0.97, "bader_charges_e": {"C1": 0.01, "C5": -0.06, "N6": -1.39, "C7": 0.32, "C9": 0.02, "C13": 0.01}, "work_function_eV": {"clean": 4.92, "with_it": 3.86}, "largest_move_of_a_slab_atom_Å": 0.19, "poses_and_their_eV_above_it_on_the_structures_mesh": [["C to 1 Si; N to 1 Si", 0.0], ["C to 2 Si; N to 1 Si", 0.08]], "structure_Å": "C1 0.00 0.00 2.74; H2 -0.07 0.93 3.33; H3 0.41 -0.78 3.41; H4 -1.02 -0.29 2.46; C5 0.85 0.17 1.52; N6 2.12 0.53 1.59; C7 2.75 0.88 2.90; H8 2.18 0.34 3.67; C9 2.61 2.38 3.15; H10 2.95 2.63 4.17; H11 1.57 2.72 3.04; H12 3.23 2.95 2.44; C13 4.20 0.42 2.98; H14 4.29 -0.65 2.75; H15 4.57 0.59 4.01; H16 4.84 0.99 2.29; Si(s) 0.03 -0.25 -0.16; Si(s) 3.06 0.58 -0.02"}, "run_times": ["a search for a fragment's poses with the learned potential PET-MAD (106 atoms): 815 s on 16 vCPUs (Intel Xeon).", "relaxations with a learned potential, and not DFT (106 atoms): 23 s on one shared H100.", "rev-vdW-DF2 relaxation of a slab, 6 runs (90 to 106 atoms): 40 to 1,264 s each on 16 vCPUs (AMD EPYC, Intel Xeon).", "rev-vdW-DF2 single point on a slab, with a search for lower electronic states, 4 runs (90 to 106 atoms): 27 to 419 s each on 16 vCPUs (AMD EPYC, Intel Xeon).", "r²SCAN+rVV10 single point on a slab, with a search for lower electronic states, 2 runs (90 to 106 atoms): 126 to 187 s each on 16 vCPUs (AMD EPYC).", "optB88-vdW single point on a slab, with a search for lower electronic states, 2 runs (90 to 106 atoms): 44 to 63 s each on 16 vCPUs (AMD EPYC).", "RPBE single point on a slab, with a search for lower electronic states, 2 runs (90 to 106 atoms): 29 to 46 s each on 16 vCPUs (AMD EPYC).", "rev-vdW-DF2 force constants of an adsorbate by finite differences in the DFT code, 3 runs (106 atoms): 479 to 1,070 s each on 16 vCPUs (AMD EPYC, Intel Xeon)."]}